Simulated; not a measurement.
{"material": "ZrO2 with Ca on 6.25% of the cation sites and compensating vacancies on 3.12% of the O sites, as a (001) film at +2% biaxial strain", "series": ["ZrO2 with n Ca on cation sites and n anion vacancies, in a cell of 32 formula units, as a (001) film at +2% strain: the number n changes", "Fluorite oxides with 2 Ca on cation sites and 2 anion vacancies, in a cell of 32 formula units, as a (001) film at +2% strain: the host changes", "ZrO2 with 2 X on cation sites and 2 anion vacancies, in a cell of 32 formula units, as a (001) film at +2% strain: the element X changes", "ZrO2 with 2 Ca on cation sites and 2 anion vacancies, in a cell of 32 formula units, as a (001) film: the strain changes"], "method": "Plane-wave PAW DFT in our DFT code, with static nuclei, in a neutral periodic cell of 32 formula units, Zr30Ca2O62. Structures were searched with the learned potential PET-MAD, which also proposed the steps, and relaxed on r²SCAN+rVV10's forces at the k-point (¼, ¼, ¼). Values in r²SCAN, PBEsol and LDA are each relaxed again in that functional, on its own lattice, and HSE06's are single points on the r²SCAN+rVV10 structures. Energies, gaps and charges are taken on four k-points that include Γ, after a search for lower electronic states, which also tries spin in the main method, and in the others if the gap is narrow. A gap is between the last filled and the first empty level there, a defect's included. The smooth cutoff is centred at 570 eV, or 510 eV in HSE06. The film is a bulk cell with no surfaces, whose plane is held at this strain from the same composition's stress-free polar phase (positive is tensile). It can stretch and shear out of that plane. The polar phase's long axis is a, its polar and spacer layers alternate along b, and its polar axis is c. Space groups are those of the pure oxides. Each phase was tested for a plateau by relaxing its atoms further, towards 0.001 eV/Å, and then its cell if they moved, and any fall of over 0.5 meV per formula unit was kept. The cations are in one fixed quasi-random arrangement. Coordinations are Hoppe's effective ones, with their weighted bond lengths. PET-MAD tried each compensating vacancy or guest anion on each site in turn, separately in each stress-free phase. With several such vacancies that reaches only a few of their arrangements, so a phase's lowest one may lie several to tens of meV per formula unit under the one that is given. The search for the tetragonal phase leans against forms in which Hf and Zr lose their eighth bond, and of two searches for a sevenfold phase, one that keeps it whole is preferred to one that half collapses. Each rival phase is clamped to the same plane, in the lowest of the orientations that fit it best. The polar phase has the film's named orientation, and is listed again in its own lowest one, which is the fair match for its rivals. Lattices are in the first one's axes. The orientations that are tried follow the pure phase's shape and symmetry, so with dopants or vacancies an untried one can lie lower. The other methods keep the main one's orientations, which needn't be their lowest, as the functionals differ in how far they favour a denser one. A phase that wasn't found may last in an orientation that fits less well. Two cells' levels are lined up by the mean electrostatic potential at their O atoms. There is no vibrational, surface or interface energy.", "known_errors": ["The checks against measurements give mean differences, for r²SCAN+rVV10 unless another method is named. Our marks were set beforehand. A value's is in brackets, and changes between compositions or stresses have to be within 50% of their size, with 80% going the right way.", "The polar phase's lattice constants, against measured ones of HfO2 with Ce, Y or Zr and of ZrO2: 0.6% off on 16 values (mark 1%). This met our marks.", "The HSE06 gap, against a film of Hf0.5Zr0.5O2: 6% too high on 1 value (mark 10%). This met our marks.", "The tetragonal phase's energy over the monoclinic's at 0 K, against the heats of that change in hot HfO2 and ZrO2: 28% too high on 2 values (mark 30%); the change is 98% off. This missed our marks.", "Whether the dopants with which one lab found a high remanent polarisation (Y, La, Sr, Ba, Nd, Sm and Er) favour polar over monoclinic HfO2, at 6.25%, more than those with a low one (Al, Ga, In, Mg, Co and Ni): 42 of 42 pairs go the right way. This met our marks. The order within either group wasn't tested.", "Which way HfO2's phases move with more Y, Sr, Ba, Mg or Ce, against experiment: 5 of 6 go the right way. This met our marks. The wrong one is Mg's.", "Other dopants weren't checked, nor the effects of vacancies or strain.", "VASP's r²SCAN+rVV10 differs by 6% on 23 energies (of 36 meV per formula unit on average).", "In undoped crystals, on 33 energies (of 47 meV per formula unit on average), the differences from the RPA are 6% for r²SCAN+rVV10, 33% for r²SCAN, 13% for PBEsol, 35% for LDA and 50% for HSE06.", "A doped cell's stress-free phases are searched twice, the second time harder. So a lower form may remain.", "Another quasi-random arrangement of the dopants changed 84 energies between phases by 24% on average, and 28 meV per formula unit at most."], "doubts": ["Some of these results are doubtful; see the notes after them."], "energy_over_the_polar_phase_meV_per_formula_unit": {"monoclinic (P2₁/c)": {"r²SCAN+rVV10": -50.8, "r²SCAN": -67.0, "PBEsol": -66.9, "HSE06": -81.7, "methods_agree_on_the_sign": "yes among these, but the polar phase isn't kept in LDA"}, "antipolar orthorhombic (Pbca)": {"r²SCAN+rVV10": -35.8, "r²SCAN": -32.6, "PBEsol": -32.6, "HSE06": -29.8, "methods_agree_on_the_sign": "yes among these, but the polar phase isn't kept in LDA"}, "tetragonal (P4₂/nmc)": {"methods_agree_on_the_sign": "yes among these, but the polar phase isn't kept in LDA"}, "best-oriented polar": {"r²SCAN+rVV10": -17.6, "r²SCAN": -18.8, "PBEsol": -17.0, "HSE06": -19.7, "methods_agree_on_the_sign": "yes among these, but the polar phase isn't kept in LDA"}}, "lowest_of_these": {"r²SCAN+rVV10": "monoclinic", "r²SCAN": "monoclinic", "PBEsol": "monoclinic", "HSE06": "monoclinic"}, "changes": {"from": "ZrO2 with Ca on 6.25% of the cation sites and compensating vacancies on 3.12% of the O sites, as a (001) film at 0% biaxial strain", "the monoclinic (P2₁/c) phase's energy over that of the polar phase in the film's named orientation, in meV per formula unit": {"r²SCAN+rVV10": -39.2, "r²SCAN": -39.4, "PBEsol": -38.0, "HSE06": -42.9, "methods_agree_on_the_sign": "yes among these, but the polar phase isn't kept in LDA", "note": "In the other case a cell that this rests on has partly collapsed towards another phase or variant. Its record lists a further doubt on this."}, "the antipolar orthorhombic (Pbca) phase's energy over that of the polar phase in the film's named orientation, in meV per formula unit": {"r²SCAN+rVV10": -29.1, "r²SCAN": -26.5, "PBEsol": -28.0, "HSE06": -27.6, "methods_agree_on_the_sign": "yes among these, but the polar phase isn't kept in LDA", "note": "In the other case a cell that this rests on has partly collapsed towards another phase or variant. Its record lists a further doubt on this."}, "the tetragonal (P4₂/nmc) phase's energy over that of the polar phase in the film's named orientation, in meV per formula unit": {"methods_agree_on_the_sign": "yes among these, but the polar phase isn't kept in LDA", "note": "In the other case the tetragonal cell has lost many of its eighth bonds, and a cell that this rests on has partly collapsed towards another phase or variant. Its record lists a further doubt on this."}, "the best-oriented polar phase's energy over that of the polar phase in the film's named orientation, in meV per formula unit": {"r²SCAN+rVV10": -17.6, "r²SCAN": -18.8, "PBEsol": -17.0, "HSE06": -19.7, "methods_agree_on_the_sign": "yes among these, but the polar phase isn't kept in LDA", "note": "In the other case a cell that this rests on has partly collapsed towards another phase or variant. Its record lists a further doubt on this."}, "the polar phase's gap, in eV": {"r²SCAN+rVV10": -0.08, "r²SCAN": -0.06, "PBEsol": -0.04, "HSE06": -0.07, "methods_agree_on_the_sign": "yes among these, but the polar phase isn't kept in LDA", "note": "In the other case a cell that this rests on has partly collapsed towards another phase or variant. Its record lists a further doubt on this."}, "the polar phase's last filled and first empty levels, in eV": {"HSE06": [-0.01, -0.08]}}, "phases": {"polar orthorhombic (Pca2₁)": {"search": "PET-MAD relaxed 17 starts, of which 17 kept this phase, and r²SCAN+rVV10 refined 2.", "r²SCAN+rVV10": {"a_b_c_A": [5.325, 5.193, 5.075], "angles_deg": [89.3, 89.6, 90.0], "volume_per_cation_site_A3": 35.08, "by_element": {"Ca": {"coordination": 6.7, "bond_A": 2.385, "bader_charge_e": 1.6}, "Zr": {"coordination": 6.4, "bond_A": 2.153, "bader_charge_e": 2.69}, "O": {"coordination": 3.3, "bond_A": 2.16, "bader_charge_e": -1.35}}, "mean_anion_shifts_from_fluorite_A": {"tetragonal_along_a": 0.288, "polar_along_c": 0.18, "antipolar_along_c": 0.172}, "rms_shift_from_the_pure_phase_A": 0.3}, "r²SCAN": {"a_b_c_A": [5.344, 5.203, 5.089], "angles_deg": [89.4, 89.5, 90.0]}, "PBEsol": {"a_b_c_A": [5.31, 5.18, 5.063], "angles_deg": [89.3, 89.5, 90.0]}, "gap_eV": {"r²SCAN+rVV10": 4.14, "r²SCAN": 4.17, "PBEsol": 3.68, "HSE06": 5.27}, "lowest_sites_found": [{"what": "anion vacancy", "bonded_sites": ["Zr", "Zr", "Zr"], "nearest_dopant_A": 4.5, "nearest_vacancy_A": 5.9}, {"what": "anion vacancy", "bonded_sites": ["Ca", "Zr", "Zr"], "nearest_dopant_A": 2.1, "nearest_vacancy_A": 5.9}]}, "monoclinic (P2₁/c)": {"search": "PET-MAD relaxed 23 starts, of which 23 kept this phase, and r²SCAN+rVV10 refined 4.", "r²SCAN+rVV10": {"a_b_c_A": [5.325, 5.193, 5.172], "angles_deg": [90.0, 98.7, 90.0], "volume_per_cation_site_A3": 35.35, "by_element": {"Ca": {"coordination": 5.9, "bond_A": 2.264, "bader_charge_e": 1.57}, "Zr": {"coordination": 6.5, "bond_A": 2.135, "bader_charge_e": 2.68}, "O": {"coordination": 3.4, "bond_A": 2.141, "bader_charge_e": -1.34}}, "mean_stress_in_the_plane_GPa": -0.6}, "r²SCAN": {"a_b_c_A": [5.344, 5.203, 5.185], "angles_deg": [90.0, 98.8, 90.0]}, "PBEsol": {"a_b_c_A": [5.31, 5.18, 5.166], "angles_deg": [90.0, 99.0, 90.0]}, "gap_eV": {"r²SCAN+rVV10": 3.82, "r²SCAN": 3.89, "PBEsol": 3.43, "HSE06": 4.95}, "last_filled_and_first_empty_levels'_shifts_from_the_polar_phase_eV": {"HSE06": [-0.04, -0.36]}, "lowest_sites_found": [{"what": "anion vacancy", "bonded_sites": ["Ca", "Zr", "Zr"], "nearest_dopant_A": 2.0, "nearest_vacancy_A": 6.2}, {"what": "anion vacancy", "bonded_sites": ["Ca", "Zr", "Zr"], "nearest_dopant_A": 2.0, "nearest_vacancy_A": 6.2}]}, "antipolar orthorhombic (Pbca)": {"search": "PET-MAD relaxed 18 starts, of which 18 kept this phase, and r²SCAN+rVV10 refined 1.", "r²SCAN+rVV10": {"a_b_c_A": [5.325, 5.193, 4.984], "volume_per_cation_site_A3": 34.46, "by_element": {"Ca": {"coordination": 5.9, "bond_A": 2.33, "bader_charge_e": 1.59}, "Zr": {"coordination": 6.6, "bond_A": 2.15, "bader_charge_e": 2.68}, "O": {"coordination": 3.4, "bond_A": 2.153, "bader_charge_e": -1.35}}, "mean_stress_in_the_plane_GPa": 4.2}, "r²SCAN": {"a_b_c_A": [5.344, 5.203, 4.997]}, "PBEsol": {"a_b_c_A": [5.31, 5.18, 4.974]}, "gap_eV": {"r²SCAN+rVV10": 4.0, "r²SCAN": 4.06, "PBEsol": 3.58, "HSE06": 5.13}, "last_filled_and_first_empty_levels'_shifts_from_the_polar_phase_eV": {"HSE06": [-0.13, -0.27]}, "lowest_sites_found": [{"what": "anion vacancy", "bonded_sites": ["Ca", "Zr", "Zr"], "nearest_dopant_A": 2.0, "nearest_vacancy_A": 6.6}, {"what": "anion vacancy", "bonded_sites": ["Ca", "Zr", "Zr"], "nearest_dopant_A": 2.0, "nearest_vacancy_A": 6.6}]}, "tetragonal (P4₂/nmc)": {"search": "PET-MAD relaxed 19 starts, of which 19 kept this phase, and r²SCAN+rVV10 refined 4.", "r²SCAN+rVV10": {"a_b_c_A": [5.325, 5.193, 5.075], "angles_deg": [88.7, 90.4, 90.0], "volume_per_cation_site_A3": 35.07, "by_element": {"Ca": {"coordination": 6.8, "bond_A": 2.393, "bader_charge_e": 1.6}, "Zr": {"coordination": 6.5, "bond_A": 2.162, "bader_charge_e": 2.69}, "O": {"coordination": 3.4, "bond_A": 2.171, "bader_charge_e": -1.35}}, "mean_stress_in_the_plane_GPa": 9.3, "rms_shift_from_the_pure_phase_A": 0.34, "share_of_Hf_and_Zr_with_eight_bonds_of_those_that_vacancies_allow": 0.36}, "r²SCAN": {"a_b_c_A": [5.344, 5.203, 5.088], "angles_deg": [88.7, 90.4, 90.0]}, "PBEsol": {"a_b_c_A": [5.31, 5.18, 5.064], "angles_deg": [88.6, 90.4, 90.0]}, "gap_eV": {"r²SCAN+rVV10": 4.24, "r²SCAN": 4.25, "PBEsol": 3.72, "HSE06": 5.36}, "last_filled_and_first_empty_levels'_shifts_from_the_polar_phase_eV": {"HSE06": [-0.05, 0.04]}, "lowest_sites_found": [{"what": "anion vacancy", "bonded_sites": ["Ca", "Zr", "Zr", "Zr"], "nearest_dopant_A": 2.4, "nearest_vacancy_A": 5.8}, {"what": "anion vacancy", "bonded_sites": ["Zr", "Zr", "Zr", "Zr"], "nearest_dopant_A": 4.3, "nearest_vacancy_A": 5.8}]}, "best-oriented polar": {"search": "PET-MAD relaxed 18 starts, of which 18 kept this phase, and r²SCAN+rVV10 refined 2.", "r²SCAN+rVV10": {"a_b_c_A": [5.325, 5.193, 5.032], "angles_deg": [89.3, 90.1, 90.0], "volume_per_cation_site_A3": 34.79, "by_element": {"Ca": {"coordination": 6.6, "bond_A": 2.366, "bader_charge_e": 1.6}, "Zr": {"coordination": 6.5, "bond_A": 2.145, "bader_charge_e": 2.68}, "O": {"coordination": 3.3, "bond_A": 2.151, "bader_charge_e": -1.35}}, "mean_stress_in_the_plane_GPa": 4.3}, "r²SCAN": {"a_b_c_A": [5.344, 5.203, 5.044], "angles_deg": [89.3, 90.1, 90.0]}, "PBEsol": {"a_b_c_A": [5.31, 5.18, 5.021], "angles_deg": [89.2, 90.1, 90.0]}, "gap_eV": {"r²SCAN+rVV10": 4.09, "r²SCAN": 4.14, "PBEsol": 3.65, "HSE06": 5.23}, "last_filled_and_first_empty_levels'_shifts_from_the_polar_phase_eV": {"HSE06": [-0.02, -0.06]}}, "non-polar orthorhombic (Pbcn)": {"not_found": "It wasn't found without stress, so it wasn't tried as a film."}}, "r²SCAN+rVV10_structure_of_the_polar_phase": {"cell_A": [[10.65, 0.0, 0.0], [0.0, 10.386, 0.0], [0.078, 0.117, 10.15]], "fractional_positions": {"Ca": "0.0101 0.0253 0.0173; 0.2403 0.5013 0.2431", "Zr": "0.0192 0.0036 0.5034; 0.0103 0.2510 0.2638; 0.9844 0.2479 0.7570; 0.0067 0.5196 0.9991; 0.0162 0.5062 0.4920; 0.9890 0.7455 0.2492; 0.9923 0.7308 0.7342; 0.2409 0.0040 0.2509; 0.2337 0.0050 0.7535; 0.2688 0.2437 0.9894; 0.2663 0.2367 0.4908; 0.2405 0.4975 0.7525; 0.2586 0.7483 0.9982; 0.2690 0.7424 0.5002; 0.5182 0.9986 0.9968; 0.5181 0.0079 0.4926; 0.4993 0.2389 0.2394; 0.4869 0.2425 0.7390; 0.4872 0.5044 0.9907; 0.5004 0.4997 0.5017; 0.4815 0.7344 0.2486; 0.4883 0.7479 0.7467; 0.7561 0.0119 0.2516; 0.7405 0.0117 0.7459; 0.7480 0.2464 0.9977; 0.7672 0.2452 0.4980; 0.7343 0.5090 0.2742; 0.7333 0.5066 0.7545; 0.7311 0.7375 0.0221; 0.7633 0.7488 0.5059", "O": "0.1590 0.1594 0.1378; 0.1200 0.1309 0.3798; 0.1451 0.1367 0.6255; 0.1185 0.1613 0.8738; 0.0503 0.4078 0.1573; 0.1473 0.3753 0.4095; 0.0724 0.4036 0.6704; 0.1717 0.4112 0.9259; 0.1177 0.6612 0.1143; 0.1085 0.6415 0.3775; 0.1414 0.6345 0.6213; 0.1086 0.6412 0.8667; 0.0773 0.9136 0.1995; 0.1888 0.9067 0.4332; 0.0702 0.9023 0.6770; 0.1708 0.9035 0.9188; 0.4006 0.1083 0.1189; 0.3731 0.1123 0.3673; 0.3944 0.1153 0.6166; 0.3629 0.1139 0.8684; 0.3880 0.3622 0.1215; 0.4217 0.3521 0.3902; 0.3293 0.3625 0.6325; 0.4023 0.3652 0.8728; 0.3844 0.6225 0.1159; 0.3666 0.6147 0.3811; 0.3929 0.6165 0.6293; 0.3548 0.6154 0.8739; 0.3275 0.8506 0.1658; 0.4347 0.8511 0.4135; 0.3239 0.8497 0.6695; 0.4267 0.8511 0.9120; 0.6464 0.1081 0.1177; 0.6242 0.1394 0.3702; 0.6418 0.1434 0.6218; 0.6063 0.1436 0.8744; 0.6622 0.3489 0.1712; 0.6635 0.4024 0.4320; 0.5729 0.4080 0.6715; 0.6568 0.4044 0.9162; 0.6215 0.6077 0.1349; 0.6135 0.6369 0.3806; 0.6438 0.6438 0.6343; 0.6006 0.6429 0.8839; 0.5905 0.8641 0.1424; 0.6843 0.9039 0.4088; 0.5775 0.9057 0.6608; 0.6896 0.9009 0.9087; 0.8821 0.1694 0.1370; 0.8744 0.1113 0.3807; 0.8943 0.1180 0.6268; 0.8529 0.1202 0.8748; 0.8976 0.3699 0.3840; 0.8210 0.3535 0.6603; 0.9032 0.3705 0.9131; 0.8680 0.6061 0.1317; 0.8608 0.6222 0.3817; 0.8905 0.6060 0.6260; 0.8583 0.6529 0.8799; 0.8415 0.8639 0.1432; 0.9300 0.8496 0.4226; 0.8294 0.8520 0.6717"}}, "notes_on_the_results": {"doubts": ["In LDA the stress-free polar phase wasn't kept, so it has no film.", "The cell that is listed as the polar phase is strongly distorted, and lies 40% of the way to the tetragonal phase. The other energies count from it.", "The cell that is listed as tetragonal is so only on average. It has distorted with the cell's own period, and only 36% of the Hf and Zr that could have eight bonds keep them. An undistorted tetragonal phase would lie higher."]}, "run_times": ["one phase's search with PET-MAD, and its r²SCAN+rVV10 relaxations in our DFT code, 5 runs (94 atoms): 1,024 to 2,749 s each on 4 vCPUs (AMD EPYC).", "one phase's search with PET-MAD, and its r²SCAN+rVV10 relaxations in our DFT code, 5 runs (94 atoms): 1,686 to 4,144 s each on 8 vCPUs (AMD EPYC).", "tighter r²SCAN+rVV10 relaxations of the phases in our DFT code, 6 runs (94 atoms): 44 to 90 s each on 8 vCPUs (AMD EPYC 9755, Intel Xeon).", "one phase's r²SCAN+rVV10 relaxations in our DFT code as a clamped film, with starts and steps from PET-MAD, 5 runs (94 atoms): 148 to 391 s each on 8 vCPUs (AMD EPYC, AMD EPYC 9755).", "r²SCAN+rVV10 single points in our DFT code, with a search for lower electronic states and Bader charges (94 atoms): 1,363 s on 8 vCPUs (AMD EPYC 9755).", "the phases, bands and saddle relaxed again in r²SCAN, in our DFT code, with steps from PET-MAD (94 atoms): 1,380 s on 8 vCPUs (AMD EPYC 9755).", "tighter r²SCAN relaxations of the phases in our DFT code (94 atoms): 320 s on 8 vCPUs (AMD EPYC 9755).", "r²SCAN single points in our DFT code, with a search for lower electronic states (94 atoms): 609 s on 8 vCPUs (AMD EPYC 9755).", "the phases, bands and saddle relaxed again in PBEsol, in our DFT code, with steps from PET-MAD (94 atoms): 1,181 s on 8 vCPUs (AMD EPYC 9755).", "tighter PBEsol relaxations of the phases in our DFT code (94 atoms): 154 s on 8 vCPUs (AMD EPYC 9755).", "PBEsol single points in our DFT code, with a search for lower electronic states (94 atoms): 132 s on 8 vCPUs (AMD EPYC 9755).", "the phases, bands and saddle relaxed again in LDA, in our DFT code, with steps from PET-MAD (94 atoms): 129 s on 8 vCPUs (AMD EPYC 9755).", "HSE06 single points in our DFT code, with a search for lower electronic states, 3 runs (94 atoms): 12 to 58 s each on one H100."]}